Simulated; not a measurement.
{"formula": "Sr3Mg2Cu4", "space_group": "C2/m", "property": "orbital make-up of the electronic states", "method": {"name": "r²SCAN, with Löwdin's projections of the states", "program": "our DFT code", "known_error": "In our tests on 61 crystals, our DFT code and VASP agreed within 0.05 eV on a centre and 1 point on a share nine times in ten, but another choice of orbitals often changes a share by 10 to 60% of itself, and typically moves a centre by 0.1 eV, or by 0.3 for an early metal's d and 0.7 for a metal's p."}, "notes": ["Our DFT code projects the states on free atoms' orbitals, made orthogonal by Löwdin's method, and our own script averages over energy, so counts and shares are approximate.", "A shell's centre is the mean energy of the middle 80% of its filled states, over all its element's atoms, and its marks are the means around their 10% and 90% points. Its count includes its share of the bonds, so a formally empty shell has one too.", "Energies are from the Fermi level, and states are counted down to −12 eV. A shell may have gaps between its marks, so its centre is a mean and needn't be a level. Weight in a distant band can pull a mark far out, and the centre too.", "Densities of states are of both spins, and are converged to about 5%, except beside narrow peaks and in dips. Those at the Fermi level are averaged over about 0.1 eV, so beside a steep edge they take in its tail.", "The empty d shell of Sr is projected on for the shares, and not for the counts.", "The d shell of Sr is wide enough to take in part of the neighbours' states, so its weight at the Fermi level can be too high."], "caution": "Some of these results are doubtful; see the notes after them.", "structure": {"cell": {"a": 11.27, "b": 4.371, "c": 9.169, "beta": 98.98}, "sites": [["Sr", "2a", 0, 0, 0], ["Sr", "4i", 0.3733, 0, 0.622], ["Mg", "4i", 0.3239, 0, 0.2183], ["Cu", "4i", 0.0774, 0, 0.6206], ["Cu", "4i", 0.2616, 0, 0.932]], "relaxed_in": "r²SCAN", "starting_structure": "a calculated one from the Alexandria database"}, "values": {"filled_shells": {"Cu 3d": {"electrons_per_atom": 9.9, "centre_eV": -2.95, "lower_mark_eV": -3.5, "upper_mark_eV": -2.5}}, "states_at_the_fermi_level_per_eV_per_atom": 0.5, "mean_states_per_eV_per_atom_in_ranges_from_the_fermi_level": {"−1.5 to 0 eV": 0.42, "−0.3 to 0 eV": 0.47, "0 to 0.3 eV": 0.57, "0 to 1.5 eV": 0.67}, "shares_at_the_fermi_level_percent": {"Sr 4d": 44, "Cu 3d": 5, "the rest": 51}, "states_at_the_fermi_level_per_eV_per_atom_of_its_element": {"Sr 4d": 0.65, "Cu 3d": 0.057}}, "ground_state": {"method": "r²SCAN", "program": "our DFT code", "energy_above_hull_meV_per_atom": 64, "magnetic_order": "none"}, "notes_on_the_results": {"notes": ["Within 1.5 eV of the Fermi level the density of states, per eV and atom and averaged over about 0.1 eV, is highest (0.87) at +1.00 eV. Within 1.5 eV of the Fermi level it is lowest (0.36) at −1.25 eV.", "The rest of the states lies in shells that aren't named, such as most elements' outer s, or in no orbital, as between the atoms. At the Fermi level it is so large that the named shells are a poor description. Most metals' empty p shells aren't projected on, so their neighbours' counts and shares take in part of that weight."]}, "run_times": {"this_property": ["Our DFT code, r²SCAN single point with density of states, 2 runs (9 atoms, 324 k-points, 2,048-point k-mesh for the density of states): 50 to 58 s each on 16 vCPUs (AMD EPYC).", "Of these, the runs added for the analysis of the shells (methods run: r²SCAN) used 13 vCPU-minutes.", "Of these, the runs added for the analysis of the Fermi level (methods run: r²SCAN) used 15 vCPU-minutes.", "A calculation may also rest on runs that weren't added for it."]}}